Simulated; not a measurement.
{"formula": "Y6AgGe2S14", "space_group": "P1", "property": "band gap", "method": {"name": "HSE06, without phonons or spin–orbit coupling", "program": "dft", "known_error": "We have no test on such magnets, and in our tests on 44 magnetic insulators of 3d metals HSE06 missed the measured gap by 0.7 eV on average."}, "notes": ["Whether the gap is direct is judged in the zone of the magnetic cell, which is twice as large as the crystal's primitive cell and folds its bands.", "The remaining notes are on the crystal's structure and ground state.", "r²SCAN can choose the wrong magnetic order, or give one to a crystal that really has none."], "caution": "The crystal's structure or ground state is in some doubt; see the notes after the results.", "values": {"band_gap_eV": 0.8, "gap_type": "indirect", "least_direct_gap_eV": 0.84, "sizes_of_the_largest_moments_within_atomic_spheres_μB": {"Ag": 0.23, "S": 0.14}}, "structure": {"cell": {"a": 5.81, "b": 9.755, "c": 9.868, "alpha": 60.74, "beta": 89.52, "gamma": 89.94}, "sites": [["Ag", "1a", 0, 0, 0], ["Y", "1a", 0.2899, 0.6461, 0.1331], ["Y", "1a", 0.2934, 0.1322, 0.219], ["Y", "1a", 0.2959, 0.2247, 0.6342], ["Y", "1a", 0.7895, 0.3577, 0.8617], ["Y", "1a", 0.7907, 0.8687, 0.7747], ["Y", "1a", 0.7949, 0.7736, 0.3613], ["Ge", "1a", 0.3698, 0.6699, 0.6651], ["Ge", "1a", 0.876, 0.3319, 0.3313], ["S", "1a", 0.0352, 0.4809, 0.4182], ["S", "1a", 0.0361, 0.0973, 0.4743], ["S", "1a", 0.0364, 0.4204, 0.098], ["S", "1a", 0.2395, 0.2525, 0.8964], ["S", "1a", 0.2399, 0.9029, 0.8441], ["S", "1a", 0.2553, 0.8354, 0.2686], ["S", "1a", 0.4995, 0.3366, 0.3256], ["S", "1a", 0.5268, 0.5812, 0.8986], ["S", "1a", 0.5319, 0.5182, 0.5818], ["S", "1a", 0.5319, 0.9047, 0.5221], ["S", "1a", 0.7441, 0.1652, 0.7287], ["S", "1a", 0.7587, 0.0959, 0.1561], ["S", "1a", 0.7621, 0.7456, 0.0959], ["S", "1a", 0.9937, 0.6654, 0.6683]], "relaxed_in": "r²SCAN", "starting_structure": "a calculated one from the Materials Project"}, "ground_state": {"method": "r²SCAN", "program": "dft", "energy_above_hull_meV_per_atom": 24, "band_gap_eV": 0.3, "magnetic_order": "antiferromagnetic"}, "notes_on_the_results": {"notes": ["The remaining notes are on the crystal's structure and ground state.", "The crystal's relaxation began in space group P3 with 23 atoms in the primitive cell, and didn't keep that symmetry."]}, "run_times": {"this_property": ["HSE06 single point with band energies (46 atoms, 6 k-points, bands at 8 k-points, spin-polarised): 5.7 min on 32 vCPUs (Intel Xeon).", "PBEsol+U single point (46 atoms, 4 k-points, spin-polarised): 40 s on 4 vCPUs (Intel Xeon).", "HSE06 single point (46 atoms, 6 k-points, spin-polarised): 1.8 min on 32 vCPUs (Intel Xeon).", "Together these used 4.0 vCPU-hours."]}}